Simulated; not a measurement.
{"formula": "Y3CuGeS7", "space_group": "P6_3", "property": "surface energy and band edges", "of": {"face": "(1 1 -2 1)", "terminations": ["S (out of GeS2), with S at 0.42 Å and S at 1.00 Å beneath it as cut", "S, with S at 0.48 Å, GeS (out of GeS2) at 0.90 Å and YS at 1.17 Å beneath it as cut"]}, "method": {"name": "r²SCAN on a slab", "program": "dft"}, "notes": ["The cut isn't flat, but goes round some atoms.", "The cut breaks 13.8 Y–S (2.74 to 3.31 Å) and 0.8 Ge–S (2.22 Å) bonds per nm², besides 1.5 Y–Cu (3.11 Å) and 0.8 Cu–Cu (2.93 Å) contacts, for the two new faces together.", "The slab's two sides differ, so its energy and stress are their means, and any pair of numbers is in the order of the terminations.", "The slab is bare and stoichiometric. A learned potential (PET-OMat) chose its cut.", "The remaining notes are on the crystal's structure and ground state.", "r²SCAN puts Cu's and Ag's filled d levels too high, so such a compound's gap is typically 0.6 to 1.1 eV too narrow, and can close."], "caution": "Some of these results are doubtful; see the notes after them.", "values": {"mean_surface_energy_J_per_m2": null, "ionisation_energy_eV": null, "electron_affinity_eV": null}, "structure": {"cell": {"a": 9.844, "c": 5.855}, "sites": [["Y", "6c", 0.1359, 0.3582, 0], ["Cu", "2a", 0, 0, 0.0673], ["Ge", "2b", "1/3", "2/3", 0.4185], ["S", "2b", "1/3", "2/3", 0.7929], ["S", "6c", 0.0987, 0.577, 0.2593], ["S", "6c", 0.1013, 0.2581, 0.5462]], "relaxed_in": "r²SCAN", "starting_structure": "a calculated one from the Materials Project", "slab": {"atoms": 120, "thickness_A": 18.8, "surface_cell": {"a": 11.45, "b": 11.45, "gamma": 96.2}}}, "ground_state": {"method": "r²SCAN", "program": "dft", "energy_above_hull_meV_per_atom": 0, "magnetic_order": "none"}, "notes_on_the_results": {"notes": ["As cut, the slab has an electric field inside, from a polar cut or from charge that passes between its sides, and it wasn't relaxed. Another termination of this face needn't have one. Such a field tilts a slab's levels, and makes its energy depend on its thickness. So its figures are unreliable, and none is given as a value."], "on_the_method": {"known_error": "None applies, since it gives no value."}}, "run_times": {"this_property": ["The learned potential PET-OMat, first guess at the structure, which DFT may not use (24 atoms): 8 s on 4 vCPUs (Intel Xeon).", "The learned potential PET-OMat, screening and relaxations of candidate slabs, 4 runs (at most 128 atoms): from 74 s (1 face) to 9.3 min (14 faces) on 16 vCPUs (AMD EPYC), summing to 15 min.", "r²SCAN relaxation in a fixed cell, 7 runs (cell with vacuum): from 24 s (48 atoms, 6 k-points, 5 steps) to 93 s (72 atoms, 9 k-points, 7 steps) on 16 vCPUs (AMD EPYC), summing to 5.7 min.", "r²SCAN single point, 23 runs: from 13 s (48 atoms, 6 k-points, cell with vacuum) to 8.2 min (120 atoms, 25 k-points, cell with vacuum) on 16 vCPUs (AMD EPYC), summing to 42 min.", "r²SCAN single point, 5 runs (24 atoms): from 17 s (45 k-points) to 41 s (28 k-points) on 4 vCPUs (AMD EPYC), summing to 2.4 min.", "r²SCAN single point with band energies, 2 runs (72 atoms, 12 k-points, bands at 18 k-points, cell with vacuum): 2.2 min each on 16 vCPUs (AMD EPYC).", "r²SCAN single point with band energies (24 atoms, 36 k-points, bands at 1 k-point): 26 s on 4 vCPUs (AMD EPYC).", "HSE06 single point with band energies (24 atoms, 36 k-points, bands at 3 k-points): 63 s on 16 vCPUs (AMD EPYC).", "HSE06 single point, 3 runs (48 atoms, cell with vacuum): from 99 s (6 k-points) to 2.9 min (9 k-points) on 16 vCPUs (AMD EPYC), summing to 6.3 min.", "Together these used 20 vCPU-hours.", "These runs were for 8 cuts of its faces together."]}}